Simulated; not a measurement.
{"formula": "Mg7Sb", "space_group": "Fm-3m", "property": "optical response and colour of a metal", "method": {"name": "r²SCAN", "program": "dft", "known_error": "In our tests on 21 metals, its reflectance near 633 nm missed the measured one by 4 percentage points in the median, but by 19 to 28 in copper, TiN and AuAl₂, and in an earlier test by 38 in VN."}, "notes": ["The spectrum is that of independent particles, without local fields or spin–orbit coupling. The free electrons' damping isn't calculated, but taken as 0.1 eV. The transitions between bands are smeared by 0.1 eV, and their lifetimes, which would smooth peaks and dips, are left out.", "A reflectance is a flat surface's at normal incidence, and the colour is that of its mirror reflection in daylight. They and ε are means over polarisations. The film is free-standing and has that mean ε, and the sunlight is AM1.5G. The sphere is far smaller than the wavelength, and a value for a range is a mean over photon energy. The dip is the lowest clear local minimum from 390 to 750 nm, and its place is only rough.", "The lowest plasmon is taken as the first energy at which ε₁ rises through zero with an ε₂ under 2, or under 5 if that zero is sharp. The strongest peak of energy loss can lie far higher. Over 8 eV ε₁ often grazes zero, so the plasmon can be many eV wide, and another zero could have counted. Its energy hasn't been tested against measurement."], "caution": "The crystal's structure or ground state is in some doubt; see the notes after the results.", "values": {"unscreened_plasma_energy_of_free_electrons_eV": 5.61, "lowest_plasmon_eV": 11.97, "interband_onset_eV": null, "reflectance_percent": {"450 nm": 81, "550 nm": 79, "633 nm": 72, "650 nm": 71}, "permittivity_at_633_nm": {"ε1": -17, "ε2": 35}, "dip_in_reflectance": {"wavelength_nm": 670, "reflectance_percent": 70}, "interband_ε2": {"0.5 eV": 79, "0.75 eV": 65, "1 eV": 48, "1.25 eV": 40, "1.5 eV": 47, "2 eV": 35, "3 eV": 7.1, "5 eV": 1.5}, "plasmonic_quality_−ε1/ε2_at_633_nm": 0.49, "colour_CIELAB": {"L*": 91, "a*": -3, "b*": -2, "C*": 3}, "sunlight_absorbed_by_an_opaque_piece_percent": 24, "daylight_through_a_10_nm_film_percent": 12, "absorption_of_a_small_sphere_in_water_um2_per_um3": {"400 to 700 nm": 7.6, "700 to 1350 nm": 3.0}, "mean_interband_ε2_from_800_to_2500_nm": 54}, "structure": {"cell": {"a": 8.982}, "sites": [["Mg", "4a", 0, 0, 0], ["Mg", "24d", 0, 0.25, 0.25], ["Sb", "4b", 0.5, 0.5, 0.5]], "relaxed_in": "r²SCAN", "starting_structure": "a calculated one from the Alexandria database"}, "ground_state": {"method": "r²SCAN", "program": "dft", "energy_above_hull_meV_per_atom": 81, "magnetic_order": "none"}, "notes_on_the_results": {"notes": ["With the transitions between bands, the lowest plasmon lies at 11.97 eV, where the mean ε₁ rises through zero and ε₂, with the free electrons' part, is 0.12.", "The mean ε₂ of the transitions between bands is already over 1 at 0.3 eV, the lowest energy that is looked at, so no onset is given. A clear window, in which it stays under 1 just above the plasmon, is looked for only where the plasmon lies under 5 eV.", "The absorption of a small sphere of it in water has no strong, clear peak between 0.5 and 5 eV, but rises to 187 μm² per μm³ by 5 eV. The sphere's plasmon needs ε₁ near −3.5 and a small ε₂.", "The remaining notes are on the crystal's structure and ground state.", "Learned potentials relaxed some other structures of this formula and put them higher, and DFT didn't calculate them, so one may still be lower."]}, "run_times": {"this_property": ["r²SCAN single point with independent-particle optics (8 atoms, 7×7×7 k-mesh, 97 bands, k·p interpolation between the k-points): 38 s on 4 vCPUs (AMD EPYC)."]}}